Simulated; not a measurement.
{"formula": "Mg4Ir2SnGe", "space_group": "P-6m2", "property": "optical response and colour of a metal", "method": {"name": "r²SCAN", "program": "dft", "known_error": "In our tests on 21 metals, its reflectance near 633 nm missed the measured one by 4 percentage points in the median, but by 19 to 28 in copper, TiN and AuAl₂, and in an earlier test by 38 in VN."}, "notes": ["The spectrum is that of independent particles, without local fields or spin–orbit coupling. The free electrons' damping isn't calculated, but taken as 0.1 eV. The transitions between bands are smeared by 0.1 eV, and their lifetimes, which would smooth peaks and dips, are left out.", "A reflectance is a flat surface's at normal incidence, and the colour is that of its mirror reflection in daylight. They and ε are means over polarisations. The film is free-standing and has that mean ε, and the sunlight is AM1.5G. The sphere is far smaller than the wavelength, and a value for a range is a mean over photon energy.", "The lowest plasmon is taken as the first energy at which ε₁ rises through zero with an ε₂ under 2, or under 5 if that zero is sharp. The strongest peak of energy loss can lie far higher. Over 8 eV ε₁ often grazes zero, so the plasmon can be many eV wide, and another zero could have counted. Its energy hasn't been tested against measurement."], "values": {"unscreened_plasma_energy_of_free_electrons_eV": 4.92, "least_unscreened_plasma_energy_over_polarisations_eV": 1.9, "polarisation_of_plasmon_and_onset": "across c", "lowest_plasmon_eV": 15.21, "interband_onset_eV": null, "reflectance_percent": {"450 nm": 44, "550 nm": 49, "633 nm": 52, "650 nm": 52}, "permittivity_at_633_nm": {"ε1": 0.38, "ε2": 15}, "interband_ε2": {"0.5 eV": 6.0, "0.75 eV": 13, "1 eV": 14, "1.25 eV": 17, "1.5 eV": 12, "2 eV": 14, "3 eV": 7.8, "5 eV": 8.8}, "colour_CIELAB": {"L*": 75, "a*": 1, "b*": 5, "C*": 6}, "sunlight_absorbed_by_an_opaque_piece_percent": 49, "daylight_through_a_10_nm_film_percent": 35, "width_of_hyperbolic_range_eV": 0.16, "absorption_of_a_small_sphere_in_water_um2_per_um3": {"400 to 700 nm": 19, "700 to 1350 nm": 5.0}, "mean_interband_ε2_from_800_to_2500_nm": 13}, "structure": {"cell": {"a": 4.414, "c": 8.663}, "sites": [["Mg", "2g", 0, 0, 0.3326], ["Mg", "2h", "1/3", "2/3", 0.1749], ["Ir", "1a", 0, 0, 0], ["Ir", "1d", "1/3", "2/3", 0.5], ["Sn", "1e", "2/3", "1/3", 0], ["Ge", "1f", "2/3", "1/3", 0.5]], "relaxed_in": "r²SCAN", "starting_structure": "a calculated one from the Open Quantum Materials Database"}, "ground_state": {"method": "r²SCAN", "program": "dft", "energy_above_hull_meV_per_atom": 32, "magnetic_order": "none"}, "notes_on_the_results": {"notes": ["The free electrons' plasma energy is 4.92 eV (5.9 across c and 1.9 along c). The plasmon is given for light polarised across c, where the crystal conducts best. That polarisation's ε₁ first rises through zero at 3.28 eV, but with an ε₂ of 5.8 that is too damped to count as a plasmon. The lowest zero that is sharp, or has little loss, is the plasmon at 15.21 eV.", "Up to 8 eV, the mean ε₂ of the transitions between bands has local peaks of 19 at 1.2 eV, 15 at 1.8 eV, 13 at 4.2 eV and 8.9 at 6.2 eV. For light polarised across c, the ε₂ of the transitions between bands is already over 1 at 0.3 eV, the lowest energy that is looked at, so no onset is given. A clear window, in which it stays under 1 just above the plasmon, is looked for only where the plasmon lies under 5 eV.", "At 633 nm, by axis, ε is −5.9 + 17i across c and 13 + 10i along c. Depending on the polarisation, it reflects 59% across c and 39% along c, a contrast of 20 points.", "Between 0.5 and 5 eV, a small sphere of it in water absorbs with its most prominent peak at 3.12 eV, where its cross-section for each volume is 36 μm² per μm³ and ε is −1.4 + 6.3i for the polarisation that absorbs most. By 5 eV that cross-section has risen further, to 54. The sphere's plasmon needs ε₁ near −3.5 and a small ε₂.", "From 0.64 eV to 0.80 eV the crystal is hyperbolic: ε₁ is negative for one polarisation and positive for another, and in both larger in size than ε₂. The loss matters least at 0.68 eV, where ε is −44 + 25i across c and 4.5 + 2.5i along c. Its lower end is set by the positive ε₁, and just beyond it ε is 2.6 + 2.8i along c. Its upper end is set by the negative ε₁, and just beyond it ε is −27 + 27i across c."]}, "run_times": {"this_property": ["r²SCAN single point with independent-particle optics (8 atoms, 500 k-points, 106 bands, k·p interpolation between the k-points): 64 s on 4 vCPUs (AMD EPYC)."]}}